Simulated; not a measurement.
{"formula": "WMo2Ru5", "space_group": "Fmm2", "property": "orbital make-up of the electronic states", "method": {"name": "r²SCAN, with Löwdin's projections of the states", "program": "our DFT code", "known_error": "In our tests on 61 crystals, our DFT code and VASP agreed within 0.05 eV on a centre and 1 point on a share nine times in ten, but another choice of orbitals often changes a share by 10 to 60% of itself, and typically moves a centre by 0.1 eV, or by 0.3 for an early metal's d and 0.7 for a metal's p."}, "notes": ["Our DFT code projects the states on free atoms' orbitals, made orthogonal by Löwdin's method, and our own script averages over energy, so counts and shares are approximate.", "A shell's centre is the mean energy of the middle 80% of its filled states, over all its element's atoms, and its marks are the means around their 10% and 90% points. Its count includes its share of the bonds, so a formally empty shell has one too.", "Energies are from the Fermi level, and states are counted down to −12 eV, or −17 for W 5d and Mo 4d. A shell may have gaps between its marks, so its centre is a mean and needn't be a level. Weight in a distant band can pull a mark far out, and the centre too.", "Densities of states are of both spins, and are converged to about 5%, except beside narrow peaks and in dips. Those at the Fermi level are averaged over about 0.1 eV, so beside a steep edge they take in its tail.", "The rest of the states lies in shells that aren't named, such as most elements' outer s, or in no orbital, as between the atoms. Most metals' empty p shells aren't projected on, so their neighbours' counts and shares take in part of that weight.", "These states are calculated without spin–orbit coupling, which would split W 5d."], "values": {"filled_shells": {"W 5d": {"electrons_per_atom": 4.8, "centre_eV": -3.01, "lower_mark_eV": -5.3, "upper_mark_eV": -0.7}, "Mo 4d": {"electrons_per_atom": 5.1, "centre_eV": -2.78, "lower_mark_eV": -5.2, "upper_mark_eV": -0.6}, "Ru 4d": {"electrons_per_atom": 7.2, "centre_eV": -2.86, "lower_mark_eV": -5.2, "upper_mark_eV": -0.7}}, "states_at_the_fermi_level_per_eV_per_atom": 0.71, "mean_states_per_eV_per_atom_in_ranges_from_the_fermi_level": {"−1.5 to 0 eV": 1.17, "−0.3 to 0 eV": 0.89, "0 to 0.3 eV": 0.62, "0 to 1.5 eV": 0.7}, "shares_at_the_fermi_level_percent": {"Ru 4d": 57, "Mo 4d": 22, "W 5d": 9, "the rest": 12}, "states_at_the_fermi_level_per_eV_per_atom_of_its_element": {"W 5d": 0.52, "Mo 4d": 0.62, "Ru 4d": 0.65}}, "structure": {"cell": {"a": 5.524, "b": 8.81, "c": 9.415}, "sites": [["W", "4a", 0, 0, 0], ["Mo", "8c", 0, 0.2351, 0.3202], ["Ru", "4a", 0, 0, 0.4925], ["Ru", "8b", 0.25, 0.25, 0.0672], ["Ru", "8d", 0.2444, 0, 0.7457]], "relaxed_in": "r²SCAN", "starting_structure": "a calculated one from the Alexandria database"}, "ground_state": {"method": "r²SCAN", "program": "our DFT code", "energy_above_hull_meV_per_atom": 29, "magnetic_order": "none"}, "notes_on_the_results": {"notes": ["Within 1.5 eV of the Fermi level the density of states, per eV and atom and averaged over about 0.1 eV, is highest (1.52) at the lower end of that range. Within 1.5 eV of the Fermi level it is lowest (0.60) at +0.15 eV."]}, "run_times": {"this_property": ["Our DFT code, r²SCAN single point with density of states (8 atoms, 9×9×9 k-mesh, 16×16×16 k-mesh for the density of states): 60 s on 16 vCPUs (AMD EPYC)."]}}